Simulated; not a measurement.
{"formula": "K3H2Cl", "space_group": "P-3m1", "property": "effective masses", "method": {"name": "r²SCAN+rVV10 without spin–orbit coupling or phonons, as the bare bands' conductivity masses, averaged over each edge's carriers at 300 K", "program": "The DFT code and BoltzTraP2 26.3.1", "known_error": "We have no test on bands as narrow as its holes', whose masses depend strongly on the functional, and whose real carriers often hop as small polarons, while in our tests the electrons' masses of 12 semiconductors were 8% off HSE06's."}, "notes": ["A carrier's mass is the harmonic mean over directions.", "The distance to the next band is the least at one k-point, among the states within 0.1 eV of the edge.", "Values are capped at 50 mₑ. A heavier mass is only rough, and the interpolation's noise can make it far too light.", "The remaining notes are on the crystal's structure and ground state.", "The gap in r²SCAN+rVV10 is typically 20 to 30% too narrow, by our tests."], "caution": "Some of these results are doubtful; see the notes after them.", "values": {"electron_mass_mₑ": 0.55, "electron_masses_by_direction_mₑ": {"in the ab plane": 0.66, "along c": 0.41}, "electron_density_of_states_mass_mₑ": 0.59, "effective_density_of_conduction_states_at_300_K_per_cm3": 1.1e+19, "conduction_bottom_at": "Γ", "distance_to_the_next_conduction_band_eV": 1.28, "hole_mass_mₑ": 8.5, "hole_masses_by_direction_mₑ": {"in the ab plane": 5.8, "along c": "over 50"}, "hole_density_of_states_mass_mₑ": 26, "effective_density_of_valence_states_at_300_K_per_cm3": 3.3e+21, "valence_top_at": "M", "distance_to_the_next_valence_band_eV": 0.0}, "structure": {"cell": {"a": 4.135, "c": 10.177}, "sites": [["K", "1a", 0, 0, 0], ["K", "2d", "1/3", "2/3", 0.3109], ["H", "2d", "1/3", "2/3", 0.8445], ["Cl", "1b", 0, 0, 0.5]], "relaxed_in": "r²SCAN+rVV10", "starting_structure": "a calculated one from the Open Quantum Materials Database"}, "ground_state": {"method": "r²SCAN+rVV10", "program": "dft", "energy_above_hull_meV_per_atom": 13, "magnetic_order": "none"}, "notes_on_the_results": {"notes": ["Holes, whose edge lies at M: 5.84 mₑ in the ab plane and 120 along c, with a harmonic mean of 8.55. Their density-of-states mass, with all bands and valleys, is 25.7 mₑ. At the edge's own wavevector, the next band lies 0.18 eV lower. Among the states within 0.1 eV of the edge, that vertical distance falls to zero.", "HSE06 puts the valence top at H, so the holes' masses may differ from these."]}, "run_times": {"this_property": ["r²SCAN+rVV10 single point with band energies, 2 runs (6 atoms, 72 k-points): 8 s (bands at 1 k-point) and 9 s (bands at 50 k-points) on 4 vCPUs (Intel Xeon).", "r²SCAN+rVV10 single point with band energies, 4 runs (6 atoms, 72 k-points): from 5 s (bands at 211 k-points) to 8 s (bands at 320 k-points) on 16 vCPUs (Intel Xeon), summing to 28 s.", "BoltzTraP2, band interpolation and Boltzmann transport (6 atoms, 3 bands, 405 irreducible k-points): 5 s on 4 vCPUs (AMD EPYC).", "Together these used 8.9 vCPU-minutes."]}}